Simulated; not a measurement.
{"formula": "BaZn2(SeO3)2Cl2", "space_group": "R-3m", "property": "band gap", "method": {"name": "HSE06, without phonons or spin–orbit coupling, but for the values that name the coupling", "program": "dft", "known_error": "In our tests on crystals other than halides to which it gave 4 to 6 eV, HSE06 missed 14 measured band gaps by 0.4 eV on average, nearly always too narrow, and 28 edges of absorption by as much, either way."}, "notes": ["HSE06's band edges were sought on its k-mesh, at points where the ground state's bands lie at or near their edges, and where its own levels pointed to a narrower gap. So a place that symmetry doesn't fix is usually taken from those bands, and is only rough.", "Coordinates of k are in the reciprocal axes of the conventional cell."], "structure": {"cell": {"a": 5.512, "c": 24.672}, "sites": [["Ba", "3a", 0, 0, 0], ["Zn", "6c", 0, 0, 0.2327], ["Se", "6c", 0, 0, 0.4261], ["Cl", "6c", 0, 0, 0.1416], ["O", "18h", 0.1568, 0.8432, 0.3929]], "relaxed_in": "r²SCAN", "starting_structure": "a calculated one from the Open Quantum Materials Database"}, "values": {"band_gap_eV": 5.7, "gap_type": "indirect", "valence_top_at": "Γ", "conduction_bottom_at": "near k = (0.29, 0, 0.92)", "least_direct_gap_eV": 5.81, "least_direct_gap_at": "Γ", "band_gap_with_spin_orbit_eV": 5.69}, "ground_state": {"method": "r²SCAN", "program": "dft", "energy_above_hull_meV_per_atom": 0, "band_gap_eV": 4.73, "magnetic_order": "none"}, "notes_on_the_results": {"notes": ["The gap with spin–orbit coupling is HSE06's, less the 0.01 eV that the coupling takes from the gap in r²SCAN on this structure."]}, "run_times": {"this_property": ["HSE06 single point with band energies (13 atoms, 36 k-points, bands at 5 k-points): 21 s on 16 vCPUs (AMD EPYC).", "r²SCAN+SOC single point with band energies (13 atoms, 49 k-points, with a search for the band edges over many further k-points): 9 s on 16 vCPUs (AMD EPYC).", "Together these used 8.0 vCPU-minutes.", "Of these, the runs added for a study of the band edges with spin–orbit coupling (methods run: r²SCAN+SOC) used 2.4 vCPU-minutes.", "A calculation may also rest on runs that weren't added for it."]}}